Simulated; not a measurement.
{"material": "TaV₂ on In₂AsP(110)", "family": "metallic compounds on III–V and II–VI semiconductors", "design": {"semiconductor": "In2AsP", "face": "(110)", "contact": "TaV2"}, "name": "TaV₂ on In₂AsP(110)", "semiconductor": "In2AsP", "semiconductor_face": "(110)", "contact": "TaV2", "contact_structure": "relaxed from COD 1527465", "contact_space_group": "Fd-3m", "spin": "none, so any magnetic order is left out", "terminating_element": null, "segregated_element": null, "method": "Periodic cells of alternating semiconductor and contact, each with two interfaces and its own orientation of the contact, which takes the strain. The learned potential PET-MAD chose each cell's endings and arrangement. Our DFT code then relaxed all but the semiconductor's middle in r²SCAN (PAW, 480 eV). A barrier joins r²SCAN's Fermi level to the bulk's HSE06 band edges through the electrostatic potential in that middle, with spin–orbit coupling in the valence edge. It and the interface energy are means of the cell's two interfaces. The interface energy is against the bulk semiconductor and the strained contact, whose strain energy is the learned potential's, at the chemical potentials given, which are in the middle of any range that is left free, and against the pure element for any added atoms. That with no reservoir has each cell at the potentials that favour it least, of those that the two crystals allow with the difference between the two mixed elements held as given. A relaxation has settled once its forces are under 0.12 eV/Å and the next step promises under 0.03 eV, or once they are under 0.35 eV/Å and two steps have gained under 0.03 eV.", "check_against_measurements": {"summary": "This method failed its comparison with measurements on such contacts. Against 47 published barriers of cleanly laid contacts on III–V crystals, nearly all pure metals and two on an antimony-covered face, it was 0.30 eV off (root mean square), and 0.19 eV too low on average. The difference between two contacts on one crystal was 0.22 eV off, which is worse than the 0.17 eV of predicting none, though the difference between two semiconductors under one metal did beat that. These compounds, the ordered alloys and interface energies are unchecked. So these values are this method's, and aren't known to be a real contact's.", "properties": {}}, "notes": ["arsenic's chemical potential is against its layers as r²SCAN relaxed them, which lie much further apart than in grey arsenic", "every interface is clean and at 0 K; the search lets the outer 3 to 4 Å of each crystal mix, which for a reactive metal can take up most or all of the contact, as that may be only 11 Å thick", "the search is short and can miss the lowest arrangement, and the barriers have no image lowering or band bending", "the k-mesh is shifted to leave out the zone's centre, so states at a band's very edge aren't sampled; a negative barrier means that the Fermi level lies in the band, and its size is rough", "VASP supplied the band edges' small steps from the k-mesh to the true extrema, and the spin–orbit shift", "the two mixed elements' chemical potentials differ as the energies of formation of InAs and InP do, or as nearly as the contact allows", "In₂AsP is an ordered crystal, which stands for the alloy with equal parts"], "caution": "Some of these results are doubtful; see the notes after them.", "electron_barrier_eV": -0.07, "hole_barrier_eV": 0.82, "hse06_band_gap_eV": 0.75, "interface_energy_J_per_m2": -0.08, "interface_energy_with_no_reservoir_J_per_m2": 0.15, "values_are": "means over the cells", "cells_without_a_result": 0, "barrier_standard_error_eV": 0.11, "barrier_standard_error_is": "from these cells' scatter", "chemical_potentials_against_the_elements_eV": {"In": -0.37, "As": -0.39, "P": -0.37, "Ta": -0.18, "V": -0.09}, "cells": [{"contact_face": "(110)", "contact_strains_percent": [3.6, 3.5], "area_angstrom2": 76.5, "formula": "As18In36P23Ta24V47", "electron_barrier_eV": -0.19, "hole_barrier_eV": 0.94, "interface_energy_J_per_m2": -0.18, "k_mesh": [4, 4, 1], "largest_force_eV_per_angstrom": 0.081, "relaxation_settled": true, "thickest_mixed_layer_angstrom": 1.6, "contact_atoms": 71, "contact_atoms_over_3.6_angstrom_from_the_semiconductors": 46, "structure_from_the_learned_potential": {"lattice_angstrom": [[4.248, 6.001, 0.0], [-8.496, 6.001, 0.0], [-2.033, 0.81, 40.323]], "species": ["V", "V", "V", "V", "V", "Ta", "Ta", "Ta", "Ta", "V", "V", "V", "V", "V", "In", "In", "P", "P", "P", "P", "In", "As", "As", "In", "In", "In", "As", "P", "P", "In", "In", "In", "P", "As", "As", "As", "In", "In", "In", "In", "P", "In", "P", "In", "P", "As", "As", "As", "In", "In", "In", "In", "P", "In", "P", "In", "P", "As", "As", "As", "In", "In", "In", "In", "P", "In", "P", "In", "P", "In", "In", "In", "As", "As", "As", "P", "P", "In", "In", "In", "P", "In", "In", "In", "V", "As", "P", "P", "As", "As", "P", "P", "V", "V", "V", "V", "Ta", "Ta", "Ta", "Ta", "V", "V", "V", "V", "Ta", "Ta", "Ta", "Ta", "V", "V", "V", "V", "V", "V", "V", "V", "V", "V", "Ta", "Ta", "Ta", "Ta", "V", "V", "V", "V", "V", "V", "V", "V", "Ta", "Ta", "Ta", "Ta", "V", "V", "V", "V", "V", "V", "V", "V", "Ta", "Ta", "Ta", "Ta", "V", "V"], "cartesian_positions_angstrom": [[-0.342, 1.5, -15.021], [-4.561, 8.953, -15.002], [-4.56, 4.445, -14.969], [-0.342, 5.994, -14.953], [-4.487, 11.222, -14.055], [-1.947, 3.688, -13.978], [-2.963, 6.784, -13.948], [-6.137, 6.746, -13.926], [1.291, 3.713, -13.915], [1.721, 6.661, -13.843], [-2.388, 9.795, -13.785], [-0.374, 8.229, -13.573], [-0.488, 1.577, -12.602], [-4.661, 8.939, -12.535], [-4.305, 4.898, -12.234], [-0.543, 5.588, -12.205], [2.632, 5.198, -12.21], [-2.717, 2.263, -12.057], [-2.349, 8.191, -11.983], [-6.798, 8.128, -11.886], [-7.365, 5.389, -11.568], [-0.09, 4.651, -9.678], [-4.26, 4.479, -9.577], [-2.127, 2.955, -9.547], [2.104, 3.182, -9.52], [-1.989, 8.752, -9.43], [-4.045, 10.402, -9.338], [-6.366, 7.578, -7.491], [2.133, 7.488, -7.456], [-4.301, 6.042, -7.448], [0.023, 6.015, -7.431], [0.039, 0.12, -7.363], [-2.117, 7.377, -7.346], [-4.248, 4.501, -5.309], [-4.248, 10.502, -5.309], [0.0, 4.501, -5.309], [-2.124, 8.954, -5.309], [-6.372, 8.954, -5.309], [-2.124, 2.953, -5.309], [-4.248, 6.048, -3.186], [-2.124, 7.501, -3.186], [0.0, 0.047, -3.186], [-6.372, 7.501, -3.186], [0.0, 6.048, -3.186], [-2.124, 1.5, -3.186], [-4.248, 4.501, -1.062], [-4.248, 10.502, -1.062], [0.0, 4.501, -1.062], [-2.124, 8.954, -1.062], [-6.372, 8.954, -1.062], [-2.124, 2.953, -1.062], [-4.248, 6.048, 1.062], [-2.124, 7.501, 1.062], [0.0, 0.047, 1.062], [-6.372, 7.501, 1.062], [0.0, 6.048, 1.062], [-2.124, 1.5, 1.062], [-4.248, 4.501, 3.186], [-4.248, 10.502, 3.186], [0.0, 4.501, 3.186], [-2.124, 8.954, 3.186], [-6.372, 8.954, 3.186], [-2.124, 2.953, 3.186], [-4.248, 6.048, 5.309], [-2.124, 7.501, 5.309], [0.0, 0.047, 5.309], [-6.372, 7.501, 5.309], [0.0, 6.048, 5.309], [-2.124, 1.5, 5.309], [-6.392, 9.0, 7.318], [-2.114, 8.99, 7.395], [-2.137, 2.977, 7.434], [-4.249, 10.543, 7.456], [-0.004, 4.55, 7.48], [-4.252, 4.544, 7.546], [-6.43, 7.555, 9.422], [-2.138, 7.468, 9.5], [-0.092, 0.144, 9.582], [-4.324, 6.076, 9.76], [-0.043, 5.888, 9.781], [-2.252, 1.668, 9.782], [-5.645, 9.636, 10.774], [-1.202, 3.806, 11.452], [-2.002, 8.786, 11.63], [2.346, 6.36, 11.786], [-3.973, 4.434, 12.009], [0.117, 1.307, 12.439], [-4.736, 7.865, 12.497], [1.761, 4.304, 13.218], [-6.823, 5.081, 13.216], [-1.937, 6.795, 13.405], [-2.613, 1.959, 13.408], [-6.608, 7.569, 13.985], [-4.421, 6.032, 13.994], [-2.362, 4.484, 14.044], [-0.313, 3.041, 14.117], [-0.734, 9.004, 14.359], [3.466, 6.037, 14.432], [0.263, 6.067, 14.444], [-3.864, 9.059, 14.474], [1.916, 3.743, 15.577], [-6.54, 5.338, 15.612], [-2.401, 6.776, 15.638], [-2.331, 2.301, 15.649], [-3.937, 4.548, 16.686], [-0.769, 4.517, 16.704], [-5.014, 7.526, 16.697], [0.328, 1.56, 16.704], [-2.327, 9.051, 16.784], [-0.233, 7.532, 16.8], [-4.463, 10.538, 16.796], [1.876, 6.014, 16.802], [1.892, 3.771, 17.989], [-2.361, 6.781, 18.006], [-2.352, 2.284, 18.018], [-6.589, 5.3, 17.988], [-2.359, 4.53, 19.18], [-6.597, 7.538, 19.177], [3.497, 6.037, 19.195], [-0.758, 9.042, 19.196], [-3.943, 9.037, 19.201], [0.299, 6.024, 19.2], [-0.225, 3.031, 19.182], [-4.474, 6.037, 19.177], [-2.355, 2.287, 20.402], [-6.595, 5.286, 20.404], [-2.361, 6.784, 20.41], [1.896, 3.78, 20.401], [-2.356, 9.033, 21.633], [1.896, 6.032, 21.615], [-0.768, 4.527, 21.617], [-5.003, 7.536, 21.624], [0.319, 1.543, 21.613], [-3.947, 4.539, 21.621], [-0.233, 7.537, 21.623], [-4.47, 10.533, 21.626], [-2.362, 6.788, 22.845], [1.901, 3.787, 22.841], [-6.597, 5.282, 22.845], [-2.356, 2.283, 22.841], [-6.59, 7.538, 24.046], [-2.366, 4.532, 24.048], [-0.797, 9.015, 24.083], [3.528, 6.031, 24.029], [0.288, 6.037, 24.033], [-3.92, 9.059, 24.096], [-4.48, 6.04, 24.053], [-0.225, 3.04, 24.057]]}, "structure_relaxed_in_r2scan": {"lattice_angstrom": [[4.248, 6.001, 0.0], [-8.496, 6.001, 0.0], [-2.007, 0.852, 40.289]], "species": ["V", "V", "V", "V", "V", "Ta", "Ta", "Ta", "Ta", "V", "V", "V", "V", "V", "In", "In", "P", "P", "P", "P", "In", "As", "As", "In", "In", "In", "As", "P", "P", "In", "In", "In", "P", "As", "As", "As", "In", "In", "In", "In", "P", "In", "P", "In", "P", "As", "As", "As", "In", "In", "In", "In", "P", "In", "P", "In", "P", "As", "As", "As", "In", "In", "In", "In", "P", "In", "P", "In", "P", "In", "In", "In", "As", "As", "As", "P", "P", "In", "In", "In", "P", "In", "In", "In", "V", "As", "P", "P", "As", "As", "P", "P", "V", "V", "V", "V", "Ta", "Ta", "Ta", "Ta", "V", "V", "V", "V", "Ta", "Ta", "Ta", "Ta", "V", "V", "V", "V", "V", "V", "V", "V", "V", "V", "Ta", "Ta", "Ta", "Ta", "V", "V", "V", "V", "V", "V", "V", "V", "Ta", "Ta", "Ta", "Ta", "V", "V", "V", "V", "V", "V", "V", "V", "Ta", "Ta", "Ta", "Ta", "V", "V"], "cartesian_positions_angstrom": [[-0.356, 1.478, -15.012], [-4.598, 8.932, -14.976], [-4.574, 4.43, -15.002], [-0.356, 5.967, -14.991], [-4.518, 11.201, -14.037], [-1.96, 3.676, -13.976], [-2.973, 6.764, -13.945], [-6.176, 6.724, -13.954], [1.268, 3.682, -13.934], [1.717, 6.64, -13.84], [-2.414, 9.761, -13.778], [-0.368, 8.21, -13.647], [-0.482, 1.565, -12.622], [-4.651, 8.905, -12.572], [-4.315, 4.858, -12.251], [-0.589, 5.6, -12.225], [2.6, 5.138, -12.179], [-2.718, 2.233, -12.049], [-2.321, 8.178, -11.95], [-6.809, 8.095, -11.877], [-7.383, 5.348, -11.58], [-0.094, 4.676, -9.709], [-4.254, 4.491, -9.597], [-2.11, 2.966, -9.539], [2.14, 3.247, -9.555], [-1.967, 8.758, -9.408], [-3.998, 10.427, -9.303], [-6.353, 7.616, -7.494], [2.13, 7.489, -7.44], [-4.309, 6.042, -7.467], [0.022, 6.001, -7.45], [0.061, 0.146, -7.359], [-2.116, 7.372, -7.323], [-4.248, 4.501, -5.309], [-4.248, 10.502, -5.309], [0.0, 4.501, -5.309], [-2.124, 8.954, -5.309], [-6.372, 8.954, -5.309], [-2.124, 2.953, -5.309], [-4.248, 6.048, -3.186], [-2.124, 7.501, -3.186], [0.0, 0.047, -3.186], [-6.372, 7.501, -3.186], [0.0, 6.048, -3.186], [-2.124, 1.5, -3.186], [-4.248, 4.501, -1.062], [-4.248, 10.502, -1.062], [0.0, 4.501, -1.062], [-2.124, 8.954, -1.062], [-6.372, 8.954, -1.062], [-2.124, 2.953, -1.062], [-4.248, 6.048, 1.062], [-2.124, 7.501, 1.062], [0.0, 0.047, 1.062], [-6.372, 7.501, 1.062], [0.0, 6.048, 1.062], [-2.124, 1.5, 1.062], [-4.248, 4.501, 3.186], [-4.248, 10.502, 3.186], [0.0, 4.501, 3.186], [-2.124, 8.954, 3.186], [-6.372, 8.954, 3.186], [-2.124, 2.953, 3.186], [-4.248, 6.048, 5.309], [-2.124, 7.501, 5.309], [0.0, 0.047, 5.309], [-6.372, 7.501, 5.309], [0.0, 6.048, 5.309], [-2.124, 1.5, 5.309], [-6.398, 9.005, 7.312], [-2.129, 8.96, 7.431], [-2.134, 2.979, 7.442], [-4.252, 10.542, 7.461], [-0.01, 4.561, 7.485], [-4.264, 4.533, 7.539], [-6.427, 7.51, 9.384], [-2.114, 7.418, 9.52], [-0.044, 0.061, 9.685], [-4.314, 6.061, 9.774], [0.026, 5.853, 9.865], [-2.187, 1.712, 9.794], [-5.783, 9.609, 10.743], [-1.262, 3.721, 11.48], [-2.121, 8.776, 11.648], [2.314, 6.324, 11.744], [-4.052, 4.411, 12.049], [0.102, 1.374, 12.45], [-4.718, 7.905, 12.463], [1.808, 4.334, 13.246], [-6.827, 5.175, 13.176], [-1.933, 6.78, 13.38], [-2.57, 1.945, 13.384], [-6.589, 7.643, 14.027], [-4.448, 6.082, 14.012], [-2.354, 4.512, 14.074], [-0.268, 3.069, 14.196], [-0.765, 8.986, 14.387], [3.459, 6.1, 14.435], [0.268, 6.068, 14.451], [-3.877, 9.129, 14.46], [1.937, 3.783, 15.598], [-6.551, 5.379, 15.566], [-2.409, 6.799, 15.613], [-2.357, 2.343, 15.615], [-3.966, 4.563, 16.676], [-0.768, 4.557, 16.704], [-4.995, 7.56, 16.685], [0.322, 1.574, 16.712], [-2.332, 9.076, 16.762], [-0.243, 7.544, 16.788], [-4.45, 10.578, 16.797], [1.877, 6.064, 16.785], [1.902, 3.804, 17.981], [-2.367, 6.8, 17.991], [-2.349, 2.317, 17.998], [-6.587, 5.324, 17.976], [-2.361, 4.555, 19.157], [-6.594, 7.56, 19.165], [3.497, 6.064, 19.195], [-0.76, 9.06, 19.195], [-3.935, 9.058, 19.192], [0.297, 6.057, 19.197], [-0.226, 3.053, 19.167], [-4.477, 6.053, 19.167], [-2.344, 2.313, 20.397], [-6.589, 5.314, 20.402], [-2.362, 6.795, 20.4], [1.897, 3.798, 20.388], [-2.353, 9.05, 21.626], [1.901, 6.048, 21.604], [-0.761, 4.549, 21.594], [-5.002, 7.559, 21.603], [0.317, 1.558, 21.595], [-3.943, 4.549, 21.6], [-0.226, 7.56, 21.609], [-4.475, 10.545, 21.617], [-2.355, 6.811, 22.822], [1.907, 3.796, 22.827], [-6.595, 5.297, 22.818], [-2.351, 2.302, 22.825], [-6.581, 7.554, 24.025], [-2.356, 4.559, 24.022], [-0.789, 9.039, 24.073], [3.54, 6.05, 24.013], [0.285, 6.049, 24.017], [-3.908, 9.073, 24.082], [-4.474, 6.058, 24.02], [-0.22, 3.057, 24.002]]}}, {"contact_face": "(110)", "contact_strains_percent": [-2.3, -2.4], "area_angstrom2": 102.0, "formula": "As24In45P29Ta30V63", "electron_barrier_eV": 0.04, "hole_barrier_eV": 0.71, "interface_energy_J_per_m2": 0.01, "rough_electron_barriers_at_the_semiconductors_upper_and_lower_faces_from_the_field_in_its_middle_eV": [0.22, -0.13], "depth_of_the_deepest_atom_whose_bonding_differs_from_the_bulks_angstrom": 4.3, "k_mesh": [4, 2, 1], "largest_force_eV_per_angstrom": 0.049, "relaxation_settled": true, "thickest_mixed_layer_angstrom": 2.3, "contact_atoms": 93, "contact_atoms_over_3.6_angstrom_from_the_semiconductors": 55, "structure_from_the_learned_potential": {"lattice_angstrom": [[8.496, 0.0, 0.0], [0.0, 12.002, 0.0], [-3.529, 5.77, 37.828]], "species": ["V", "V", "V", "V", "V", "V", "P", "Ta", "V", "V", "Ta", "Ta", "Ta", "Ta", "Ta", "V", "V", "V", "P", "P", "V", "V", "V", "V", "P", "As", "As", "As", "As", "In", "In", "In", "In", "P", "In", "P", "In", "In", "P", "In", "P", "As", "As", "As", "As", "In", "In", "In", "In", "In", "P", "In", "P", "In", "P", "In", "P", "As", "As", "As", "As", "In", "In", "In", "In", "In", "P", "In", "P", "In", "P", "In", "P", "As", "As", "As", "As", "In", "In", "In", "In", "In", "P", "In", "P", "In", "P", "In", "P", "In", "In", "As", "As", "In", "In", "As", "As", "In", "In", "P", "P", "P", "P", "In", "In", "In", "In", "In", "In", "In", "As", "P", "P", "As", "As", "As", "P", "P", "P", "V", "V", "V", "V", "V", "V", "Ta", "Ta", "V", "Ta", "Ta", "Ta", "Ta", "V", "V", "V", "V", "V", "V", "V", "V", "V", "V", "V", "Ta", "Ta", "Ta", "Ta", "Ta", "Ta", "V", "V", "V", "V", "V", "V", "V", "V", "V", "V", "V", "V", "Ta", "Ta", "Ta", "Ta", "Ta", "Ta", "V", "V", "V", "V", "V", "V", "V", "V", "V", "V", "V", "V", "Ta", "Ta", "Ta", "Ta", "Ta", "Ta", "V", "V", "V", "V", "V", "V"], "cartesian_positions_angstrom": [[6.804, 8.578, -13.58], [8.169, 0.54, -13.487], [3.838, 0.53, -13.471], [1.1, 4.534, -13.412], [5.355, 4.515, -13.391], [2.53, 8.548, -13.316], [5.981, 0.513, -12.672], [1.878, 2.055, -12.308], [1.895, 6.554, -12.174], [3.251, 4.503, -12.186], [4.663, 7.056, -12.197], [1.776, 11.049, -12.169], [7.524, 2.977, -12.186], [7.491, 6.059, -12.143], [4.662, 10.05, -12.138], [4.734, 2.506, -12.078], [0.392, 8.62, -11.983], [7.413, 10.668, -12.024], [6.621, 8.409, -11.332], [0.092, 0.74, -11.166], [4.167, 0.425, -10.941], [5.385, 4.609, -10.821], [1.197, 4.606, -10.779], [2.457, 8.35, -10.316], [0.528, 6.922, -10.289], [3.408, 5.912, -10.092], [5.999, 11.085, -9.865], [2.988, 10.675, -9.816], [7.519, 4.438, -9.76], [3.018, 2.733, -9.756], [6.122, 2.05, -9.628], [0.247, 10.186, -9.558], [5.028, 8.632, -9.23], [2.129, 7.731, -7.622], [0.06, 6.117, -7.497], [2.184, 1.642, -7.483], [0.142, 11.996, -7.447], [4.184, 0.049, -7.391], [6.289, 7.424, -7.379], [4.068, 6.096, -7.304], [6.446, 1.336, -7.258], [0.0, 10.502, -5.309], [0.0, 4.501, -5.309], [4.248, 10.502, -5.309], [4.248, 4.501, -5.309], [6.372, 8.954, -5.309], [6.372, 2.953, -5.309], [2.124, 8.954, -5.309], [2.124, 2.953, -5.309], [0.0, 0.047, -3.186], [6.372, 7.501, -3.186], [0.0, 6.048, -3.186], [6.372, 1.5, -3.186], [4.248, 0.047, -3.186], [2.124, 7.501, -3.186], [4.248, 6.048, -3.186], [2.124, 1.5, -3.186], [0.0, 10.502, -1.062], [0.0, 4.501, -1.062], [4.248, 10.502, -1.062], [4.248, 4.501, -1.062], [6.372, 8.954, -1.062], [6.372, 2.953, -1.062], [2.124, 8.954, -1.062], [2.124, 2.953, -1.062], [0.0, 0.047, 1.062], [6.372, 7.501, 1.062], [0.0, 6.048, 1.062], [6.372, 1.5, 1.062], [4.248, 0.047, 1.062], [2.124, 7.501, 1.062], [4.248, 6.048, 1.062], [2.124, 1.5, 1.062], [0.0, 10.502, 3.186], [0.0, 4.501, 3.186], [4.248, 10.502, 3.186], [4.248, 4.501, 3.186], [6.372, 8.954, 3.186], [6.372, 2.953, 3.186], [2.124, 8.954, 3.186], [2.124, 2.953, 3.186], [0.0, 0.047, 5.309], [6.372, 7.501, 5.309], [0.0, 6.048, 5.309], [6.372, 1.5, 5.309], [4.248, 0.047, 5.309], [2.124, 7.501, 5.309], [4.248, 6.048, 5.309], [2.124, 1.5, 5.309], [6.384, 2.984, 7.402], [2.128, 2.978, 7.408], [8.481, 10.48, 7.422], [0.005, 4.544, 7.442], [2.103, 8.922, 7.445], [6.347, 8.892, 7.459], [4.258, 4.564, 7.473], [4.244, 10.503, 7.501], [4.272, 0.16, 9.57], [8.467, 0.003, 9.589], [1.963, 7.418, 9.587], [2.102, 1.611, 9.592], [6.439, 1.645, 9.6], [6.306, 7.577, 9.692], [8.291, 5.891, 9.731], [4.17, 5.979, 9.778], [6.966, 9.804, 11.113], [3.435, 3.399, 11.121], [7.62, 3.407, 11.281], [1.654, 9.27, 11.309], [3.85, 11.161, 12.218], [5.189, 8.384, 13.084], [6.8, 6.197, 13.316], [1.105, 2.306, 13.353], [5.395, 3.771, 13.345], [2.396, 4.841, 13.364], [8.28, 11.829, 13.37], [8.264, 8.838, 13.548], [5.364, 0.816, 13.588], [2.505, 7.823, 13.612], [4.561, 6.223, 13.879], [3.292, 2.253, 13.89], [6.176, 10.37, 13.889], [7.425, 2.254, 13.932], [0.432, 6.43, 13.954], [1.805, 10.262, 13.957], [6.747, 7.822, 15.415], [3.92, 11.768, 15.43], [3.919, 4.282, 15.393], [6.795, 4.798, 15.469], [1.07, 3.808, 15.473], [1.152, 0.799, 15.481], [3.957, 8.823, 15.488], [8.199, 10.322, 15.452], [6.799, 0.31, 15.454], [5.35, 2.311, 15.476], [2.529, 6.289, 15.491], [1.106, 8.313, 15.509], [3.234, 2.298, 16.662], [4.642, 6.29, 16.658], [6.066, 10.322, 16.668], [7.484, 2.296, 16.683], [1.823, 10.307, 16.699], [0.384, 6.307, 16.696], [8.196, 11.81, 17.989], [2.528, 7.809, 17.993], [5.351, 3.804, 17.973], [5.35, 0.794, 17.979], [8.172, 8.807, 17.98], [2.515, 4.794, 17.977], [2.532, 0.301, 17.97], [5.353, 8.307, 17.953], [8.175, 4.3, 17.97], [3.945, 10.307, 17.971], [6.759, 6.307, 17.946], [1.11, 2.298, 17.964], [6.062, 10.311, 19.261], [0.388, 6.304, 19.255], [3.231, 2.302, 19.255], [1.816, 10.306, 19.265], [4.643, 6.301, 19.248], [7.473, 2.297, 19.262], [3.949, 11.808, 20.549], [6.767, 7.813, 20.519], [1.095, 3.798, 20.529], [1.103, 0.797, 20.542], [3.936, 8.81, 20.534], [6.757, 4.79, 20.531], [6.769, 0.306, 20.555], [1.102, 8.308, 20.534], [3.932, 4.298, 20.533], [8.186, 10.31, 20.544], [2.511, 6.299, 20.529], [5.359, 2.299, 20.554], [1.825, 10.314, 21.836], [4.642, 6.297, 21.786], [7.475, 2.308, 21.844], [6.058, 10.316, 21.838], [0.37, 6.292, 21.802], [3.23, 2.295, 21.785], [8.203, 11.816, 23.114], [2.519, 7.823, 23.07], [5.355, 3.819, 23.161], [5.37, 0.819, 23.154], [8.196, 8.805, 23.068], [2.493, 4.776, 23.061], [2.533, 0.292, 23.116], [5.351, 8.306, 23.081], [8.16, 4.274, 23.14], [3.948, 10.311, 23.156], [6.746, 6.286, 23.049], [1.088, 2.298, 23.11]]}, "structure_relaxed_in_r2scan": {"lattice_angstrom": [[8.496, 0.0, 0.0], [0.0, 12.002, 0.0], [-3.424, 5.765, 37.887]], "species": ["V", "V", "V", "V", "V", "V", "P", "Ta", "V", "V", "Ta", "Ta", "Ta", "Ta", "Ta", "V", "V", "V", "P", "P", "V", "V", "V", "V", "P", "As", "As", "As", "As", "In", "In", "In", "In", "P", "In", "P", "In", "In", "P", "In", "P", "As", "As", "As", "As", "In", "In", "In", "In", "In", "P", "In", "P", "In", "P", "In", "P", "As", "As", "As", "As", "In", "In", "In", "In", "In", "P", "In", "P", "In", "P", "In", "P", "As", "As", "As", "As", "In", "In", "In", "In", "In", "P", "In", "P", "In", "P", "In", "P", "In", "In", "As", "As", "In", "In", "As", "As", "In", "In", "P", "P", "P", "P", "In", "In", "In", "In", "In", "In", "In", "As", "P", "P", "As", "As", "As", "P", "P", "P", "V", "V", "V", "V", "V", "V", "Ta", "Ta", "V", "Ta", "Ta", "Ta", "Ta", "V", "V", "V", "V", "V", "V", "V", "V", "V", "V", "V", "Ta", "Ta", "Ta", "Ta", "Ta", "Ta", "V", "V", "V", "V", "V", "V", "V", "V", "V", "V", "V", "V", "Ta", "Ta", "Ta", "Ta", "Ta", "Ta", "V", "V", "V", "V", "V", "V", "V", "V", "V", "V", "V", "V", "Ta", "Ta", "Ta", "Ta", "Ta", "Ta", "V", "V", "V", "V", "V", "V"], "cartesian_positions_angstrom": [[6.701, 8.609, -13.569], [8.098, 0.556, -13.489], [3.756, 0.526, -13.486], [1.012, 4.558, -13.4], [5.266, 4.533, -13.393], [2.42, 8.568, -13.36], [5.903, 0.553, -12.687], [1.784, 2.063, -12.346], [1.8, 6.583, -12.185], [3.159, 4.503, -12.167], [4.573, 7.064, -12.261], [1.681, 11.076, -12.194], [7.438, 3.038, -12.223], [7.413, 6.066, -12.182], [4.551, 10.037, -12.207], [4.616, 2.501, -12.126], [0.312, 8.638, -12.025], [7.29, 10.679, -12.017], [6.52, 8.392, -11.316], [0.001, 0.788, -11.135], [4.116, 0.448, -10.96], [5.29, 4.594, -10.881], [1.094, 4.637, -10.822], [2.403, 8.389, -10.386], [0.464, 6.961, -10.273], [3.378, 5.939, -10.103], [5.909, 11.039, -9.899], [2.943, 10.692, -9.886], [7.42, 4.5, -9.827], [2.853, 2.695, -9.756], [6.075, 2.083, -9.688], [0.173, 10.213, -9.57], [4.946, 8.624, -9.174], [2.132, 7.726, -7.604], [0.078, 6.092, -7.548], [2.224, 1.611, -7.463], [0.159, 12.012, -7.458], [4.251, 0.066, -7.396], [6.302, 7.419, -7.377], [4.092, 6.103, -7.302], [6.468, 1.382, -7.304], [0.0, 10.502, -5.309], [0.0, 4.501, -5.309], [4.248, 10.502, -5.309], [4.248, 4.501, -5.309], [6.372, 8.954, -5.309], [6.372, 2.953, -5.309], [2.124, 8.954, -5.309], [2.124, 2.953, -5.309], [0.0, 0.047, -3.186], [6.372, 7.501, -3.186], [0.0, 6.048, -3.186], [6.372, 1.5, -3.186], [4.248, 0.047, -3.186], [2.124, 7.501, -3.186], [4.248, 6.048, -3.186], [2.124, 1.5, -3.186], [0.0, 10.502, -1.062], [0.0, 4.501, -1.062], [4.248, 10.502, -1.062], [4.248, 4.501, -1.062], [6.372, 8.954, -1.062], [6.372, 2.953, -1.062], [2.124, 8.954, -1.062], [2.124, 2.953, -1.062], [0.0, 0.047, 1.062], [6.372, 7.501, 1.062], [0.0, 6.048, 1.062], [6.372, 1.5, 1.062], [4.248, 0.047, 1.062], [2.124, 7.501, 1.062], [4.248, 6.048, 1.062], [2.124, 1.5, 1.062], [0.0, 10.502, 3.186], [0.0, 4.501, 3.186], [4.248, 10.502, 3.186], [4.248, 4.501, 3.186], [6.372, 8.954, 3.186], [6.372, 2.953, 3.186], [2.124, 8.954, 3.186], [2.124, 2.953, 3.186], [0.0, 0.047, 5.309], [6.372, 7.501, 5.309], [0.0, 6.048, 5.309], [6.372, 1.5, 5.309], [4.248, 0.047, 5.309], [2.124, 7.501, 5.309], [4.248, 6.048, 5.309], [2.124, 1.5, 5.309], [6.376, 2.976, 7.416], [2.129, 2.979, 7.409], [8.471, 10.484, 7.428], [-0.002, 4.533, 7.425], [2.096, 8.918, 7.462], [6.335, 8.883, 7.467], [4.254, 4.564, 7.469], [4.24, 10.509, 7.498], [4.304, 0.119, 9.628], [8.468, 0.028, 9.589], [1.952, 7.419, 9.602], [2.131, 1.577, 9.566], [6.447, 1.666, 9.639], [6.258, 7.555, 9.687], [8.279, 5.91, 9.704], [4.138, 5.939, 9.814], [6.854, 9.809, 11.082], [3.405, 3.373, 11.133], [7.632, 3.47, 11.285], [1.617, 9.241, 11.369], [3.74, 11.262, 12.286], [5.159, 8.435, 13.101], [6.854, 6.154, 13.363], [1.093, 2.351, 13.358], [5.404, 3.808, 13.312], [2.413, 4.872, 13.375], [8.313, 11.847, 13.379], [8.272, 8.835, 13.569], [5.375, 0.81, 13.565], [2.537, 7.847, 13.609], [4.61, 6.266, 13.896], [3.292, 2.292, 13.935], [6.209, 10.378, 13.96], [7.417, 2.273, 13.986], [0.477, 6.478, 14.012], [1.812, 10.264, 14.038], [6.756, 7.829, 15.451], [3.92, 11.797, 15.455], [3.946, 4.324, 15.412], [6.809, 4.816, 15.505], [1.095, 3.824, 15.499], [1.163, 0.841, 15.5], [3.973, 8.847, 15.522], [8.214, 10.349, 15.477], [6.809, 0.324, 15.469], [5.36, 2.343, 15.464], [2.568, 6.317, 15.51], [1.133, 8.333, 15.534], [3.243, 2.316, 16.668], [4.671, 6.322, 16.69], [6.072, 10.34, 16.682], [7.498, 2.323, 16.683], [1.834, 10.331, 16.714], [0.404, 6.322, 16.698], [8.204, 11.829, 17.995], [2.54, 7.819, 18.008], [5.357, 3.813, 17.978], [5.364, 0.821, 17.984], [8.192, 8.829, 17.996], [2.533, 4.818, 17.984], [2.546, 0.325, 17.988], [5.374, 8.326, 17.997], [8.189, 4.319, 17.995], [3.955, 10.329, 17.998], [6.773, 6.323, 17.984], [1.123, 2.328, 17.996], [6.076, 10.328, 19.286], [0.41, 6.317, 19.283], [3.247, 2.326, 19.277], [1.83, 10.326, 19.296], [4.651, 6.313, 19.284], [7.476, 2.311, 19.284], [3.953, 11.821, 20.582], [6.78, 7.823, 20.561], [1.105, 3.813, 20.566], [1.121, 0.82, 20.57], [3.954, 8.825, 20.579], [6.778, 4.811, 20.561], [6.785, 0.317, 20.593], [1.117, 8.328, 20.581], [3.945, 4.314, 20.571], [8.2, 10.332, 20.582], [2.525, 6.314, 20.561], [5.375, 2.318, 20.583], [1.841, 10.323, 21.882], [4.653, 6.302, 21.855], [7.474, 2.318, 21.877], [6.077, 10.335, 21.875], [0.399, 6.316, 21.845], [3.256, 2.321, 21.844], [8.206, 11.815, 23.176], [2.543, 7.832, 23.114], [5.353, 3.825, 23.22], [5.388, 0.84, 23.213], [8.219, 8.824, 23.138], [2.515, 4.797, 23.111], [2.542, 0.323, 23.147], [5.381, 8.327, 23.127], [8.175, 4.288, 23.16], [3.96, 10.324, 23.177], [6.771, 6.302, 23.104], [1.1, 2.31, 23.124]]}}], "notes_on_the_results": {"notes": ["in cells 1 and 2 the two interfaces together are rich in the semiconductor's anions, as the search could choose among a face's endings and add atoms; a real contact with fewer to draw on could have another barrier", "at electron barriers under 0.10 eV the Fermi level is inside r²SCAN's own conduction band, whose electrons may hold the barrier up", "in all of its cells the two crystals have mixed, so the interface isn't abrupt: the barrier there is that of the mixed layer found, and not of the contact's own crystal and face, and the interface energy includes the heat of that reaction, as far as this thin cell and short search let it go", "the search could add or remove atoms at the chemical potentials given, as if from a reservoir, and the interface energy includes what that gained; had the two crystals been their only source, with pure elements left over or the alloy's proportions shifted, the same cells would give 0.15 J/m², or less if those elements reacted in turn"]}, "run_times": ["structure search with the learned potential PET-MAD, 3 runs (148 to 193 atoms): 853 to 1,336 s each on 16 vCPUs (AMD EPYC).", "r²SCAN relaxation in our DFT code (148 atoms): 331 s on 16 vCPUs (Intel Xeon).", "r²SCAN single point in our DFT code (148 atoms): 413 s on 60 vCPUs (AMD EPYC).", "r²SCAN relaxation in our DFT code (191 atoms): 299 s on 60 vCPUs (AMD EPYC).", "r²SCAN single point in our DFT code (191 atoms): 109 s on 60 vCPUs (AMD EPYC)."]}